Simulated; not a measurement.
{"formula": "Rb2HfBrCl5", "space_group": "I4mm", "property": "lattice thermal conductivity", "of": {"temperature_K": 300}, "method": {"name": "the phonons' Boltzmann equation with three-phonon, four-phonon and isotope scattering, and wave-like tunnelling between branches, on forces from r²SCAN+rVV10", "program": "The DFT code, phono3py 4.13 and FourPhonon 1.3, with our own scripts for the force constants", "known_error": "In our tests near 300 K, some in PBEsol, crystals that were too anharmonic for this method or had imaginary modes came out at 0.3 to 4 times the measured value."}, "notes": ["Br and Cl are ordered here on sites with like surroundings, over which a real sample may mix them at random. The conductivity is the ordered model's. Scattering by disorder is left out, so the disordered alloy's may be several times lower, above all where it mixes unlike masses.", "An element's sites are numbered in the order in which the structure lists them.", "Wavevectors q are in the reciprocal axes of the conventional cell.", "The values leave out spin–orbit coupling.", "The remaining notes are on the crystal's structure and ground state.", "The gap of a halide in r²SCAN+rVV10 is typically 25 to 35% too narrow, by our tests.", "With spin–orbit coupling a gap in r²SCAN+rVV10 is usually too narrow, so it needn't be nearer the real one than the gap without."], "caution": "Some of these results are doubtful; see the notes after them.", "structure": {"cell": {"a": 7.145, "c": 10.189}, "sites": [["Rb", "4b", 0, 0.5, 0], ["Hf", "2a", 0, 0, 0.2483], ["Br", "2a", 0, 0, 0.5051], ["Cl", "2a", 0, 0, 0.0083], ["Cl", "8c", 0.242, 0.242, 0.2512]], "relaxed_in": "r²SCAN+rVV10", "starting_structure": "a calculated one from the Alexandria database"}, "values": {"conductivity_W_per_m_K": null}, "ground_state": {"method": "r²SCAN+rVV10", "program": "dft", "energy_above_hull_meV_per_atom": 3, "magnetic_order": "none"}, "notes_on_the_results": {"notes": ["The conductivity isn't settled, since at 300 K the calculated widths of its phonons are on average 16.7% of their frequencies, counting none as over 100%, and we trust this perturbation theory only up to 8%. Without four-phonon scattering, whose calculated rates are unsure once they are so high, the mean width would be 9.2%. The fitted force constants give no imaginary phonon.", "The solution itself came to 0.30 W/(m K), as a mean over directions. That and the figures below may be far off, and count as no values. In our tests, crystals that were too anharmonic mostly came out at 0.4 to 0.9 times their measured conductivities, but CuI at 4 times. The force constants were fitted to the forces in 132 randomly displaced supercells, with Born charges found by perturbation theory with r²SCAN.", "By direction, the solution came to 0.33 W/(m K) in the plane of a and b, and 0.26 along c.", "The heat capacity is 1.37 MJ/(m³ K). In displacements as large as classical thermal motion's, the cubic forces are 22% of the harmonic ones. The strongest bonds set that figure, which says little of a loosely held atom. Over all the modes, most of which carry little heat, the phonons' widths are on average 16.7% of their frequencies, and would be 9.2% without four-phonon scattering. Four-phonon collisions make 32% of the scattering of those that carry the heat.", "Half of the heat is carried by phonons below 29 cm⁻¹, and nine tenths below 192, in a spectrum that reaches 333 and whose widest gap runs from 200 to 270. Half is carried by free paths of over 1.7 nm, in modes that hold 2.2% of the heat capacity. Half is carried by phonons that are faster than 1.3 km/s, and half by those that live longer than 1.2 ps. These medians follow whichever modes still carry the heat, so more scattering can raise them.", "By frequency, in steps of 50 cm⁻¹ from zero, the shares of the heat are 78, 7, 3, 3, 0 and 5%, with 4% above 300. By branch, counted from the lowest at each wavevector, the first 6 carry 21, 25, 17, 8, 3 and 4%, and the other 21 together 21%.", "These are the 8 modes with the largest shares of the heat on this mesh of 1,134 wavevectors, each with its number of equivalent wavevectors, its frequency, speed and lifetime, and their joint share: branch 3 at q = (1/9, 0, 0), ×4, 15 cm⁻¹, 2.7 km/s, 8.2 ps, 4.2%; branch 3 at q = (0, 0, 1/7), ×2, 12 cm⁻¹, 2.5 km/s, 18 ps, 3.5%; branch 1 at q = (1/9, 0, 0), ×4, 7 cm⁻¹, 1.3 km/s, 23 ps, 2.8%; branch 3 at q = (1/9, 1/9, 0), ×4, 19 cm⁻¹, 2.5 km/s, 7.3 ps, 2.7%; branch 2 at q = (1/9, 0, 0), ×4, 9 cm⁻¹, 1.8 km/s, 9.8 ps, 2.1%; branch 2 at q = (1/9, 0, 1/7), ×8, 10 cm⁻¹, 1.4 km/s, 7.8 ps, 1.9%; branch 1 at q = (1/9, 0, 1/7), ×8, 10 cm⁻¹, 1.3 km/s, 7.5 ps, 1.5%; branch 1 at q = (1/9, 1/9, 1/7), ×8, 12 cm⁻¹, 1.5 km/s, 6.2 ps, 1.5%. The modes nearest Γ also stand for the longer waves that the mesh misses, so their shares, and those of the lowest frequencies, depend on the mesh. The four-phonon rates are sampled at random, so the lifetime and share of a mode that is scattered mostly that way can be far off.", "It would be 36% higher without four-phonon scattering, 1% higher with one isotope of each element, and 1% lower by relaxation times, which treat every collision as resisting the flow. Tunnelling between modes gives 49% of it, or 0.15 W/(m K), which is left out of the shares of the heat above. Our own correction for the longest sound waves, which phono3py's mesh samples poorly, gives 5% of the conductivity. In grains of 100 nm, whose walls scatter every phonon, it is 0.29 W/(m K), or 97% as much. That includes 0.15 W/(m K) of tunnelling, which was calculated again with the walls' scattering added to the modes' widths. Of the heat in those grains, tunnelling aside, half is carried below 30 cm⁻¹ and nine tenths below 198, and the lowest three branches carry 62%. With tunnelling, the conductivity within such a grain is 0.32 W/(m K) along a, 0.32 along b and 0.25 along c. Tunnelling isn't calculated again for the mean values without four-phonon scattering and with one isotope of each element, but is held at 0.15 W/(m K).", "By the fitted force constants, the lowest optical mode at Γ is 13 cm⁻¹, moving the atoms mostly perpendicular to c, with 100% of its kinetic energy on Cl (100% on Cl2); and the lowest mode of the waves that double the cell, at the zone-boundary point q = (0, 0, 1), is 16 cm⁻¹, moving the atoms mostly perpendicular to c, with 100% of its kinetic energy on Cl (100% on Cl2). Under 40 cm⁻¹ the fit can be off by tens of cm⁻¹, and can hide a weak instability. A mode can be low because its atoms are heavy, so these shares needn't show which atom is held most loosely.", "At 300 K its phonons are strongly damped. Heat then also shifts their frequencies, which is left out, and can change the value by a third or more.", "In its harmonic spectrum, by frozen waves, a mode at Γ or on the zone's boundary is too soft, beside the calculation's noise, to be sure of its frequency or that it's real."]}, "run_times": {"this_property": ["Drawing of randomly displaced supercells: 1 s on 4 vCPUs (AMD EPYC).", "r²SCAN+rVV10 single point, 46 runs: from 4 s to 22 s (both of those: 45 atoms, 4 k-points) on 16 vCPUs, summing to 9.5 min.", "r²SCAN+rVV10 single point, 90 runs: from 11 s (27 atoms, 4 k-points) to 43 s (36 atoms, 4 k-points) on 4 vCPUs (Intel Xeon), summing to 37 min.", "r²SCAN DFPT permittivity and Born charges with their ground state (9 atoms, 75 k-points, further k-points of its own for the field's response): 16 s on 16 vCPUs (Intel Xeon).", "phono3py and FourPhonon, phonon Boltzmann transport with three-phonon scattering and randomly sampled four-phonon processes, after a fit of force constants to given forces (9 atoms, 1,134 three-phonon q-points): 3.0 min on 16 vCPUs (Intel Xeon).", "Together these used 5.9 vCPU-hours."]}}